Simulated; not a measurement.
{"formula": "Nb2Ru2SbAs", "space_group": "Pm", "property": "orbital make-up of the electronic states", "method": {"name": "r²SCAN, with Löwdin's projections of the states", "program": "our DFT code", "known_error": "In our tests on 61 crystals, our DFT code and VASP agreed within 0.05 eV on a centre and 1 point on a share nine times in ten, but another choice of orbitals often changes a share by 10 to 60% of itself, and typically moves a centre by 0.1 eV, or by 0.3 for an early metal's d and 0.7 for a metal's p."}, "notes": ["Our DFT code projects the states on free atoms' orbitals, made orthogonal by Löwdin's method, and our own script averages over energy, so counts and shares are approximate.", "A shell's centre is the mean energy of the middle 80% of its filled states, over all its element's atoms, and its marks are the means around their 10% and 90% points. Its count includes its share of the bonds, so a formally empty shell has one too.", "Energies are from the valence-band top, and states are counted down to −12 eV, or −17 for Nb 4d, Sb 5s, Sb 5p, As 4s and As 4p. A shell may have gaps between its marks, so its centre is a mean and needn't be a level. Weight in a distant band can pull a mark far out, and the centre too.", "The shares of the highest filled and the lowest empty state are means over any states that are degenerate with them. Those within 0.3 eV can differ, since a flatter band nearby can outweigh that state.", "The rest of the states lies in shells that aren't named, such as most elements' outer s, or in no orbital, as between the atoms. Most metals' empty p shells aren't projected on, so their neighbours' counts and shares take in part of that weight.", "These states are calculated without spin–orbit coupling, which would split Sb 5p."], "caution": "The crystal's structure or ground state is in some doubt; see the notes after the results.", "structure": {"cell": {"a": 10.482, "b": 4.277, "c": 10.493, "beta": 109.49}, "sites": [["Nb", "1a", 0, 0, 0], ["Nb", "1a", 0.2433, 0, 0.7522], ["Nb", "1a", 0.4949, 0, 0.4888], ["Nb", "1a", 0.7491, 0, 0.2467], ["Nb", "1b", 0.1216, 0.5, 0.3649], ["Nb", "1b", 0.369, 0.5, 0.1232], ["Nb", "1b", 0.6265, 0.5, 0.8766], ["Nb", "1b", 0.87, 0.5, 0.6216], ["Ru", "1a", 0.2432, 0, 0.9994], ["Ru", "1a", 0.4974, 0, 0.7479], ["Ru", "1a", 0.741, 0, 0.4911], ["Ru", "1a", 0.9996, 0, 0.2431], ["Ru", "1b", 0.1196, 0.5, 0.6282], ["Ru", "1b", 0.3698, 0.5, 0.3642], ["Ru", "1b", 0.6282, 0.5, 0.1275], ["Ru", "1b", 0.8774, 0.5, 0.8774], ["Sb", "1a", 0.4969, 0, 0.9992], ["Sb", "1a", 0.7475, 0, 0.7467], ["Sb", "1a", 0.997, 0, 0.4957], ["Sb", "1b", 0.3703, 0.5, 0.6204], ["As", "1a", 0.2467, 0, 0.2459], ["As", "1b", 0.1215, 0.5, 0.8746], ["As", "1b", 0.6215, 0.5, 0.3699], ["As", "1b", 0.8737, 0.5, 0.1225]], "relaxed_in": "r²SCAN", "starting_structure": "a calculated one from the Open Quantum Materials Database"}, "values": {"filled_shells": {"Nb 4d": {"electrons_per_atom": 4.1, "centre_eV": -2.26, "lower_mark_eV": -5.4, "upper_mark_eV": -0.7}, "Ru 4d": {"electrons_per_atom": 7.5, "centre_eV": -2.54, "lower_mark_eV": -4.7, "upper_mark_eV": -1.0}, "Sb 5s": {"electrons_per_atom": 1.4, "centre_eV": -10.29, "lower_mark_eV": -10.7, "upper_mark_eV": -6.6}, "Sb 5p": {"electrons_per_atom": 3.4, "centre_eV": -3.71, "lower_mark_eV": -5.4, "upper_mark_eV": -0.9}, "As 4s": {"electrons_per_atom": 1.5, "centre_eV": -11.62, "lower_mark_eV": -12.0, "upper_mark_eV": -8.2}, "As 4p": {"electrons_per_atom": 3.6, "centre_eV": -3.85, "lower_mark_eV": -5.4, "upper_mark_eV": -1.0}}, "shares_within_0.3_eV_of_the_valence_band_top_percent": {"Ru 4d": 52, "Nb 4d": 28, "Sb 5p": 7, "As 4p": 7, "the rest": 6}, "shares_within_0.3_eV_of_the_conduction_band_bottom_percent": {"Nb 4d": 91, "Ru 4d": 3, "Sb 5p": 2, "As 4p": 2, "the rest": 3}, "shares_of_the_highest_filled_state_percent": {"Ru 4d": 56, "Nb 4d": 25, "As 4p": 7, "Sb 5p": 6, "the rest": 7}, "shares_of_the_lowest_empty_state_percent": {"Nb 4d": 98, "the rest": 2}}, "ground_state": {"method": "r²SCAN", "program": "our DFT code", "energy_above_hull_meV_per_atom": 18, "magnetic_order": "none"}, "notes_on_the_results": {"notes": ["The remaining notes are on the crystal's structure and ground state.", "In r²SCAN, a gap as narrow as this crystal's is often half the real one, or less."]}, "run_times": {"this_property": ["Our DFT code, r²SCAN single point with density of states (24 atoms, 63 k-points, 468-point k-mesh for the density of states): 3.2 min on 16 vCPUs (AMD EPYC)."]}}